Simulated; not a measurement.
{"title": "Diffusion of Ga through HfB₂, by Hf vacancies", "series": ["Ga in conducting borides, oxides and phosphides, on a metal's site", "Guests in HfB₂, on the Hf site"], "method": "Plane-wave PAW DFT in our DFT code, in a neutral periodic cell of the ideal crystal, of fixed size, at 0 K, with no zero-point energy or spin–orbit coupling. The learned potential PET-OMat-S 1.0 proposed starting structures, and gives none of the values. r²SCAN relaxed them with quicker settings: a 2×2×2 k-mesh, a smearing of 0.2 eV, coarser grids, larger cores for a host's late metals, and plane waves that fade out around 390 eV. r²SCAN's energies are single points at those structures, on a 5×5×5 mesh (interpolated from a coarser one) with that cutoff at 390 eV and a search for lower electronic and magnetic states, and are extrapolated from a smearing of 0.1 eV to none. PBEsol, RPBE and optB86b-vdW gave single points on the coarse mesh, with spin only where r²SCAN has moments and with those structures stretched to each one's own lattice, and take r²SCAN's correction for the mesh. As a second code, VASP repeated r²SCAN's single points on the coarse mesh, at 600 eV and with its own PAW datasets, and takes the same correction. It's left out where its run seems to have lost the guest's moment, or didn't converge.", "search": "The potential found 18 forms and tried 117 paths between them. r²SCAN then made 18 relaxations, screened the saddles that could matter by single points, and made 8 climbing-image elastic bands, from bent starts. No saddle's vibrations were calculated. The search allows one vacancy, within 5.7 Å of the guest, and at most one host atom on a wrong site, so it leaves out clusters of vacancies. This is diffusion through the perfect lattice, while in a real film grain boundaries are often much faster.", "definitions": "The migration barrier is the highest saddle of the lowest path found on which the guest can travel without end, over the defect's lowest form. The pair has to travel as a whole, so the vacancy must also get round the guest, or leave it and come back. A binding energy is positive where the two attract. The activation energies are the highest saddle over the lone guest on its site, with and without the cost of making the vacancy, and hold at low temperature while few guests are paired. But where a vacancy costs less than the binding energy, most guests on these sites are paired in equilibrium, so the one with equilibrium vacancies counts from the pair, and equals the migration barrier. Clusters aren't allowed for. A guest that prefers another sort of site has to pay that difference too. A removed host atom goes to a reservoir at either of two limits. Each is where the host meets that pure element (hexagonal close-packed Hf; α-rhombohedral B) or, if that comes first, where the other element's vacancies cost nothing. Each method has its own limits, which are named as in r²SCAN. These are outer bounds, which ignore antisites, the host's other compounds and any that the guest would form. A relaxation volume is by how much the defect would swell the crystal at a fixed shape (which the bulk modulus also assumes), and directions are on the conventional cell's three axes.", "known_errors": "Against measurements, the main method's activation energies with equilibrium vacancies, taken at a pure element's chemical potential or midway between the two and not at these records' narrower limits, were 51% off on average (2.25 eV, and at worst 101% too high, for Mo in MoSi₂) for 10 cases in TiC, ZrC, NbC, NiAl, MoSi₂, TiSi₂, CoSi₂ and TiN, and 9 were too high. That misses our mark for the values. The other functionals erred alike. The cell's size and the search's limits explain a part. The rest, which wasn't tested, is probably that real samples are off stoichiometry, and diffuse by clusters of defects or along boundaries. So diffusion in a real film may be many decades faster. The barrier wasn't checked apart from the other terms. In tests, a final mesh 1.6 times as dense moved 9 barriers by 0.01 eV on average (0.4% of their size, and 0.03 eV at most), and 21 vacancies' formation energies by 0.03 eV on average (1.4% of their size, and 0.13 eV at most). Cells of twice the size moved 14 barriers by 0.09 eV on average (3.0% of their size, and 0.39 eV at most), and 12 vacancies' formation energies by 0.07 eV on average (2.3% of their size, and 0.29 eV at most). VASP in our DFT code's place moved 7 barriers by 0.01 eV on average (0.3% of their size, and 0.02 eV at most), and 4 vacancies' formation energies by 0.01 eV on average (0.3% of their size, and 0.02 eV at most). The search can miss a lower path or form. Of 53 routes that a test searched again, twice as hard and with other potentials, 4 ended with a saddle or a resting form over 0.1 eV lower, and 2 with one that much higher, by up to 23% of the barrier. Binding energies are less sure in proportion. The denser mesh moved 7 of them by 0.03 eV on average (9% of their size, and 0.06 eV at most), and the larger cells moved 10 by 0.04 eV (10%, and 0.14 eV at most).", "host": {"name": "HfB₂", "structure": "AlB₂ type", "space_group": "P6/mmm (191)", "r²SCAN lattice constants, Å": [3.137, 3.137, 3.479], "r²SCAN bulk modulus, GPa": 258, "supercell": "192 sites, at least 12.55 Å from their images", "formation energy, eV per atom": {"r²SCAN": -1.07, "PBEsol": -1.08, "RPBE": -0.98, "optB86b-vdW": -1.04, "r²SCAN in VASP": -1.09}, "r²SCAN mean Bader charges, e": {"Hf": 1.7, "B": -0.85}, "r²SCAN chemical potentials, in eV from the pure elements'": {"Hf-rich": {"Hf": 0.0, "B": -1.6}, "B-rich": {"Hf": -3.21, "B": 0.0}}}, "values": {"migration barrier, eV": {"r²SCAN": 5.24, "PBEsol": 5.24, "RPBE": 4.94, "optB86b-vdW": 5.09, "r²SCAN in VASP": 5.28}, "vacancy's formation energy, eV": {"against pure Hf": {"r²SCAN": 4.62, "PBEsol": 5.1, "RPBE": 4.33, "optB86b-vdW": 4.76, "r²SCAN in VASP": 4.67}, "Hf-rich": {"r²SCAN": 4.62, "PBEsol": 5.1, "RPBE": 4.33, "optB86b-vdW": 4.76, "r²SCAN in VASP": 4.67}, "B-rich": {"r²SCAN": 1.41, "PBEsol": 1.86, "RPBE": 1.39, "optB86b-vdW": 1.63, "r²SCAN in VASP": 1.41}}, "activation energy with equilibrium vacancies, eV": {"Hf-rich": {"r²SCAN": 9.32, "PBEsol": 10.01, "RPBE": 8.87, "optB86b-vdW": 9.43, "r²SCAN in VASP": 9.39}, "B-rich": {"r²SCAN": 6.11, "PBEsol": 6.78, "RPBE": 5.93, "optB86b-vdW": 6.31, "r²SCAN in VASP": 6.14}}, "binding energy of the lowest pair, eV": {"r²SCAN": 0.54, "PBEsol": 0.32, "RPBE": 0.4, "optB86b-vdW": 0.41, "r²SCAN in VASP": 0.55}, "activation energy at a fixed concentration of vacancies, eV": {"r²SCAN": 4.7, "PBEsol": 4.91, "RPBE": 4.54, "optB86b-vdW": 4.68, "r²SCAN in VASP": 4.73}, "r²SCAN binding energy of a pair 5.43 Å apart, partly with the quicker settings, eV": -0.15, "the path's highest hop that moves the guest": {"in which": "an atom of Hf moves 3.1 Å and the guest moves 1.57 Å", "its top over the lowest pair, eV": {"r²SCAN": 5.24, "PBEsol": 5.24, "RPBE": 4.94, "optB86b-vdW": 5.09, "r²SCAN in VASP": 5.28}}, "directions": "That barrier is for travel within the (0 0 1) plane or any equivalent. A vacancy that goes further than 5.7 Å from the guest wasn't tried, and might open more directions at that barrier.", "migration barrier in all three dimensions (an upper bound), eV": {"r²SCAN": 9.44, "PBEsol": 9.37, "RPBE": 8.85, "optB86b-vdW": 9.22, "r²SCAN in VASP": 9.52}, "agreement": "r²SCAN, PBEsol, RPBE and optB86b-vdW put the migration barrier from 4.94 to 5.24 eV, a spread of 6% of r²SCAN's value."}, "rates": {"about": "Each is log₁₀ of a rate in s⁻¹, as ν exp(−E/kT) with that functional's energy. ν is 3.7 THz, the frequency in a sine-shaped well of the limiting hop's r²SCAN height, length and mass. That leaves out the entropy and the number of equivalent hops, which can add two or more decades, and an error of 0.1 eV is 0.75 decades at 400 °C.", "one pair's passages over the highest saddle": {"100 °C": {"r²SCAN": -58.2, "PBEsol": -58.2, "RPBE": -54.1, "optB86b-vdW": -56.1}, "400 °C": {"r²SCAN": -26.7, "PBEsol": -26.7, "RPBE": -24.4, "optB86b-vdW": -25.5}, "800 °C": {"r²SCAN": -12.0, "PBEsol": -12.0, "RPBE": -10.6, "optB86b-vdW": -11.3}}}, "the lowest form, in r²SCAN": {"form": "The guest lies off the sites, 1.56 Å from the nearest. Empty sites: Hf (1.6 Å from the guest), Hf (1.6 Å from the guest).", "guest's nearest atoms' distances, Å": {"B": [2.05, 2.05, 2.05, 2.05]}, "guest's Bader charge, e": 0.63, "guest's Bader volume, Å³": 12.7, "guest's moment, μB": 0.0, "relaxation volume, Å³": -0.6, "atoms around the guest (x y z from it, Å)": "B -0.80 0.48 1.82; B 0.81 -0.46 1.82; B 0.81 -0.46 -1.82; B -0.80 0.48 -1.82; Hf 2.34 -1.34 0.00; Hf -2.33 1.36 0.00; B 0.77 -2.26 1.75; B 0.78 -2.26 -1.75; B -2.34 -0.46 1.75; B -2.34 -0.46 -1.75; B -0.77 2.27 1.75; B -0.77 2.27 -1.75; B 2.35 0.47 1.75; B 2.35 0.47 -1.75"}, "the highest saddle, in r²SCAN": {"on a hop in which": "an atom of Hf moves 3.1 Å and the guest moves 1.57 Å", "guest's nearest atoms' distances, Å": {"B": [2.26, 2.26, 2.41, 2.41, 2.42, 2.42, 2.73, 2.73, 2.74, 2.75], "Hf": [2.62, 2.75, 2.76]}, "guest's Bader charge, e": 0.51, "guest's Bader volume, Å³": 11.4, "guest's moment, μB": 0.0, "relaxation volume, Å³": 2.5, "atoms around the guest (x y z from it, Å)": "B -0.01 -1.36 -1.80; B -0.01 -1.36 1.81; B 1.54 -0.43 -1.80; B 1.54 -0.43 1.80; B -1.56 -0.43 -1.80; B -1.56 -0.43 1.80; Hf -0.02 2.62 0.00; B 1.50 1.42 -1.78; B 1.50 1.42 1.79; B -1.52 1.42 -1.79; B -1.52 1.42 1.79; Hf 1.56 -2.26 0.00; Hf -1.58 -2.26 0.00; Hf 2.99 0.53 0.00; Hf -3.01 0.53 0.00; B -0.01 2.30 -2.12; B -0.01 2.30 2.12"}, "path": {"about": "Energies here are r²SCAN's with the quicker settings, over form A, which is the lowest with the final ones. These hops can be repeated without end, and each round advances the guest by 1.57 Å along [0 1 0] on average.", "forms": {"A": {"energy, eV": 0.0, "form": "The guest lies off the sites, 1.56 Å from the nearest. Empty sites: Hf (1.6 Å from the guest), Hf (1.6 Å from the guest)."}}, "hops": [{"from": "A", "to": "A", "in which": "an atom of Hf moves 3.1 Å and the guest moves 1.57 Å", "top, eV": 5.24}]}, "run_times": ["r²SCAN relaxation of the perfect supercell, in our DFT code (192 atoms): 156 s on 16 vCPUs (AMD EPYC).", "r²SCAN single points at the full cutoff, on the fine mesh with a search for lower electronic states, and on the coarse mesh, in our DFT code, 2 runs (191 to 192 atoms): 618 to 820 s each on 32 vCPUs (AMD EPYC, Intel Xeon).", "single points in PBEsol, RPBE, optB86b-vdW, in our DFT code, 2 runs (191 to 192 atoms): 311 to 330 s each on 8 vCPUs (AMD EPYC).", "relaxations of a reference crystal or molecule in each functional, in our DFT code, 8 runs (2 to 36 atoms): 8 to 217 s each on 8 vCPUs (AMD EPYC, Intel Xeon).", "a search for forms and paths with the learned potential PET-OMat-S 1.0, which only proposes structures (191 atoms): 2,782 s on 8 vCPUs (AMD EPYC).", "a stretch of the search for the lowest path, which is many r²SCAN relaxations and elastic bands, in our DFT code (191 atoms): 406 s on one H100.", "r²SCAN single points at the full cutoff, on the fine mesh with a search for lower electronic states, and on the coarse mesh, in our DFT code, 4 runs (191 to 192 atoms): 43 to 54 s each on one H100.", "single points in PBEsol, RPBE, optB86b-vdW, in our DFT code, 2 runs (191 to 192 atoms): 13 to 23 s each on one H100.", "a search for single sites' forms with the learned potential PET-OMat-S 1.0, which only proposes structures, 2 runs (191 to 192 atoms): 126 to 1,089 s each on 4 vCPUs (AMD EPYC).", "r²SCAN relaxations of one site, in our DFT code, 2 runs (191 to 192 atoms): 166 to 223 s each on 8 vCPUs (AMD EPYC, AMD EPYC 9755)."]}